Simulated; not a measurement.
{"formula": "ZnGa3ON3", "space_group": "P1", "property": "Seebeck coefficient against doping and temperature", "of": {"carriers": "electrons"}, "method": {"name": "Boltzmann equation at a constant relaxation time, on r²SCAN's bands with spin–orbit coupling", "program": "The DFT code and BoltzTraP2 26.3.1", "known_error": "In our only tests with gaps over 1 eV in r²SCAN, on three oxides and TiCoSb, whose gaps reach 2.2 eV, it fell short of all 14 measured coefficients, typically by a third. Our checks add no k-points between the lines that a note describes, so a value can occasionally be off by several times what they show, above all where many bands cross near an edge, as in a supercell."}, "notes": ["Each mass is that of one parabolic band with as many electrons and the same conductivity or Seebeck coefficient.", "The values without an axis are for grains of all orientations side by side. In so low a symmetry the axes are the conductivity's principal ones, which are found anew at each doping and temperature.", "While one sign of carrier conducts, the coefficient depends on how the relaxation time changes with energy, and not on its length. The second set of values has scattering in proportion to the density of states, which in doped crystals missed measurements by more, nearly always falling short, and sometimes had the wrong sign.", "The highest power factor is sought among the dopings of 10¹⁷ to 10²¹ per cm³ that give the coefficient the carriers' own sign, and leave the Fermi level within 0.5 eV of the gap.", "Doping only moves the Fermi level in the static crystal's bands, which is crude at 10²¹ per cm³. Phonon drag and polarons are left out, and whether the crystal can be so doped or so heated isn't calculated.", "The remaining notes are on the crystal's structure and ground state.", "The gap of an oxide of Zn, Cd, In or tetravalent Sn in r²SCAN is often half the real one."], "caution": "Some of these results are doubtful; see the notes after them.", "values": {"net_doping_per_cm3": [1e+18, 1e+19, 1e+20, 1e+21], "seebeck_coefficient_microvolt_per_K": {"300 K": [-279, -111, -30, null], "600 K": [-370, -184, -59, null], "900 K": [-426, -235, -86, null]}, "seebeck_coefficient_with_scattering_by_density_of_states_microvolt_per_K": {"300 K": [-233, -75, -12, null], "600 K": [-318, -136, -26, null], "900 K": [-369, -180, -42, null]}, "seebeck_coefficient_by_axis_microvolt_per_K": {"best conducting": {"300 K": [-279, -111, -29, null], "600 K": [-370, -184, -59, null], "900 K": [-426, -234, -86, null]}, "second": {"300 K": [-279, -111, -30, null], "600 K": [-370, -184, -59, null], "900 K": [-426, -235, -87, null]}, "third": {"300 K": [-280, -111, -30, null], "600 K": [-370, -184, -59, null], "900 K": [-426, -235, -86, null]}}, "conductivity_over_relaxation_time_1e18_per_ohm_m_s": {"300 K": [0.14, 1.4, 11, null], "600 K": [0.14, 1.3, 11, null], "900 K": [0.13, 1.2, 11, null]}, "conductivity_over_relaxation_time_by_axis_1e18_per_ohm_m_s": {"best conducting": {"300 K": [0.15, 1.4, 11, null], "600 K": [0.14, 1.4, 11, null], "900 K": [0.13, 1.3, 11, null]}, "second": {"300 K": [0.14, 1.4, 11, null], "600 K": [0.13, 1.3, 11, null], "900 K": [0.13, 1.2, 11, null]}, "third": {"300 K": [0.14, 1.4, 11, null], "600 K": [0.13, 1.3, 11, null], "900 K": [0.13, 1.2, 10, null]}}, "undoped_seebeck_coefficient_microvolt_per_K": {"900 K": -740}, "undoped_seebeck_coefficient_with_scattering_by_density_of_states_microvolt_per_K": {"900 K": -909}, "undoped_seebeck_coefficient_by_axis_microvolt_per_K": {"best conducting": {"900 K": -627}, "second": {"900 K": -666}, "third": {"900 K": -949}}, "undoped_conductivity_over_relaxation_time_1e18_per_ohm_m_s": {"900 K": 0.00026}, "undoped_conductivity_over_relaxation_time_by_axis_1e18_per_ohm_m_s": {"best conducting": {"900 K": 0.00027}, "second": {"900 K": 0.00026}, "third": {"900 K": 0.00024}}, "undoped_carriers_of_each_sign_per_cm3": {"900 K": 1800000000000000.0}, "fermi_level_above_the_conduction_band_bottom_eV": {"300 K": [-0.01, 0.08, 0.36, null], "600 K": [-0.09, 0.05, 0.35, null], "900 K": [-0.19, 0.01, 0.34, null]}, "conductivity_mass_in_electron_masses": {"300 K": [0.19, 0.2, 0.26, null], "600 K": [0.21, 0.21, 0.26, null], "900 K": [0.22, 0.23, 0.27, null]}, "seebeck_mass_in_electron_masses": {"300 K": [0.19, 0.19, 0.21, null], "600 K": [0.19, 0.19, 0.21, null], "900 K": [0.2, 0.2, 0.22, null]}, "highest_power_factor_over_relaxation_time_1e10_W_per_m_K2_s": {"300 K": 1.7, "600 K": 4.8, "900 K": 8.6}, "doping_at_that_power_factor_per_cm3": {"300 K": 7e+18, "600 K": 2e+19, "900 K": 4e+19}, "seebeck_coefficient_at_that_power_factor_microvolt_per_K": {"300 K": -135, "600 K": -134, "900 K": -133}, "gap_of_these_bands_eV": 1.68}, "structure": {"cell": {"a": 6.395, "b": 6.395, "c": 10.393, "alpha": 90.03, "beta": 90.05, "gamma": 119.99}, "sites": [["Zn", "1a", 0, 0, 0], ["Zn", "1a", 0.1609, 0.8238, 0.2469], ["Zn", "1a", 0.4902, 0.496, 0.4992], ["Zn", "1a", 0.6615, 0.8387, 0.7503], ["Ga", "1a", 0.1494, 0.3239, 0.7559], ["Ga", "1a", 0.1569, 0.3376, 0.2557], ["Ga", "1a", 0.1579, 0.8303, 0.7543], ["Ga", "1a", 0.4832, 0.9973, 0.0055], ["Ga", "1a", 0.4829, 0.487, 0.0044], ["Ga", "1a", 0.5011, 0.0031, 0.5057], ["Ga", "1a", 0.6481, 0.828, 0.2561], ["Ga", "1a", 0.6577, 0.3231, 0.7541], ["Ga", "1a", 0.6584, 0.3285, 0.2543], ["Ga", "1a", 0.983, 0.4841, 0.5039], ["Ga", "1a", 0.985, 0.0023, 0.5061], ["Ga", "1a", 0.9913, 0.4963, 0.0042], ["O", "1a", 0.1554, 0.8286, 0.4501], ["O", "1a", 0.4846, 0.4846, 0.7016], ["O", "1a", 0.6442, 0.8216, 0.9498], ["O", "1a", 0.9831, 1.0011, 0.1995], ["N", "1a", 0.1498, 0.326, 0.4403], ["N", "1a", 0.1599, 0.338, 0.9402], ["N", "1a", 0.16, 0.8228, 0.9407], ["N", "1a", 0.4841, 0.9993, 0.69], ["N", "1a", 0.4898, 0.4957, 0.1915], ["N", "1a", 0.4992, 0.0016, 0.1899], ["N", "1a", 0.6564, 0.3294, 0.9406], ["N", "1a", 0.6594, 0.3262, 0.4404], ["N", "1a", 0.6602, 0.8367, 0.441], ["N", "1a", 0.9837, 0.4865, 0.19], ["N", "1a", 0.9896, 0.4962, 0.6905], ["N", "1a", 0.9998, 0.9996, 0.6908]], "relaxed_in": "r²SCAN", "starting_structure": "a calculated one from the Open Quantum Materials Database"}, "ground_state": {"method": "r²SCAN", "program": "dft", "energy_above_hull_meV_per_atom": 32, "magnetic_order": "none"}, "notes_on_the_results": {"notes": ["The bands have a gap of 1.68 eV, against a gap of 1.68 eV without spin–orbit coupling.", "Within 0.3 eV of their bottom, the conduction bands have minima at Γ (one valley).", "The sums count the calculated bands' states within 1.2 eV of the band edges, with BoltzTraP2's limit on the Fermi function's argument (fd._FD_XMAX) set to 60. For the second set, our script finds the mean squared velocity at each energy in bins of 0.005 meV, on up to eight randomly shifted k-meshes.", "BoltzTraP2 interpolated the bands from 832 k-points that symmetry leaves distinct, and misses further points near the edges by about 1 meV. The crystal's lattice planes lie up to 10.4 Å apart, so each k-point near a band edge was put on a line of 12 across the zone, at right angles to those planes. As a check, the sums were repeated with lines of half as many, and with a Fourier series that is smoother from one line to the next, each time with other random shifts. That changes the given tables of Seebeck coefficients and conductivities by 5% or less, with a coefficient's size taken as at least 86 μV/K and at most 500.", "The undoped values hang on the gap, and the coefficient above all on the assumption that electrons and holes have the same relaxation time. At 900 K they hold only for a perfect crystal, since a real one's defects can outnumber so few carriers. At 300 and 600 K so few carriers cross the gap that they aren't given.", "A null Seebeck coefficient at one doping is where the Fermi level would lie over 0.5 eV beyond the gap, which wasn't calculated."]}, "run_times": {"this_property": ["r²SCAN+SOC single point with band energies, 4 runs (32 atoms, 32 k-points): from 2.0 min (bands at 122 k-points) to 4.7 min (bands at 131 k-points) on 16 vCPUs, summing to 12 min.", "r²SCAN+SOC single point with band energies, 3 runs (32 atoms, 32 k-points): from 5.5 min (bands at 141 k-points) to 7.2 min (bands at 140 k-points) on 16 vCPUs (Intel Xeon), summing to 18 min.", "BoltzTraP2, band interpolation and Boltzmann transport, 3 runs (32 atoms, 22 bands): from 25 s (529 irreducible k-points) to 42 s (832 irreducible k-points) on 4 vCPUs (AMD EPYC), summing to 96 s.", "BoltzTraP2, band interpolation and search for valleys (32 atoms, 22 bands, 416 irreducible k-points): 7 s on 4 vCPUs (AMD EPYC).", "Together these used 8.1 vCPU-hours."]}}